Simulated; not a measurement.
{"material": "amorphous Ge₀.₉In₀.₁O₁.₉₅ on InGaP₂", "family": "amorphous insulators on silicon, germanium and other cubic channels", "design": {"channel": "InGaP2", "host": "Ge", "guest": "In", "share": 0.1, "nitrogen": 0}, "what": "one cell of amorphous Ge₀.₉In₀.₁O₁.₉₅", "formula": "In4Ge35O76", "method": "Quenched from the melt with the learned potential PET-MAD, which also gave the vibrations, and relaxed with its cell in r²SCAN (our DFT code). The gap with vibrations is from one snapshot, so its difference from the gap at rest is noisy. A gap is at Γ. It passes over one filled level for every 20 anions, and up to as many empty ones that are spread over fewer than ten atoms. The optical permittivity is from r²SCAN in VASP.", "check_against_measurements": {"summary": "This method failed its check, against internal photoemission from one group on 12 channels and photoemission from seven groups on silicon. Between channels, a change in the insulator's conduction edge over the channel's valence edge was 0.68 eV off (root mean square), where 0.5 was allowed and predicting no change gives 0.70. A change of insulator was 0.69 eV off for electrons, against 0.64, and 0.87 for holes, against 0.92. Without silica, both were about twice as far off as predicting no change. Against internal photoemission, the conduction edges of insulators other than silica lay 0.5 eV too low on silicon, on average, and 0.5 eV too high on germanium. Barriers for holes were 0.7 eV too high on average, and Al₂O₃'s and HfO₂'s on silicon 0.9 to 2.3 eV too high. Nine of the alloy channels weren't compared, SiGe among them. The channel's gap, which the barrier for electrons subtracts, is unchecked, as are the density, the permittivity and the bonds.", "properties": {}}, "caveats": ["By our own rule, a cell is partly crystallised if its cations' strongest Bragg peak is over half a perfect crystal's. Glassy ones have 0.15 to 0.4 of it, and some lie between.", "The hybrid's gaps of these glasses can miss those of real films by about 2 eV either way. Silica's is 9.9 eV against a measured 8.9 (Afanas'ev and Stesmans, 2000)."], "quench_ps": 14.4, "partly_crystallised": false, "density_g_cm3": 3.799, "optical_permittivity_zz": 2.66, "gap_ev": {"r2scan": 3.401, "hse06": 4.576, "dielectric_dependent_pbe0": 6.632, "dielectric_dependent_pbe0_with_vibrations": 6.396}, "cations": {"Ge": {"anions_around": 4.057, "median_bond_angstrom": 1.745}, "In": {"anions_around": 4.0, "median_bond_angstrom": 2.022}}, "largest_force_left_ev_angstrom": 0.047, "structure_from_learned_potential": {"lattice_angstrom": [[12.28, 0.0, 0.0], [0.0, 12.28, 0.0], [0.0, 0.0, 12.28]], "sites_fractional": [["Ge", 0.5495, 0.0937, 0.5291], ["O", 0.2899, 0.3335, 0.6336], ["O", 0.6422, 0.5913, 0.0426], ["O", 0.0909, 0.6209, 0.615], ["O", 0.393, 0.198, 0.7948], ["O", 0.3168, 0.9293, 0.0443], ["Ge", 0.8081, 0.0933, 0.5585], ["Ge", 0.0481, 0.3383, 0.2104], ["O", 0.0669, 0.6412, 0.0932], ["In", 0.55, 0.7553, 0.2747], ["O", 0.7608, 0.2324, 0.9135], ["O", 0.7342, 0.4523, 0.4064], ["Ge", 0.3319, 0.2159, 0.9226], ["In", 0.187, 0.5161, 0.3696], ["O", 0.5109, 0.4069, 0.1528], ["O", 0.9496, 0.3579, 0.7673], ["O", 0.9149, 0.3119, 0.2599], ["In", 0.733, 0.5885, 0.1775], ["O", 0.1066, 0.8916, 0.9828], ["O", 0.4625, 0.7821, 0.4068], ["Ge", 0.5799, 0.7166, 0.0187], ["Ge", 0.9981, 0.6219, 0.2162], ["O", 0.9725, 0.1281, 0.9407], ["O", 0.8823, 0.5769, 0.5228], ["Ge", 0.7114, 0.3586, 0.9571], ["Ge", 0.3067, 0.5956, 0.9327], ["O", 0.3348, 0.6574, 0.5647], ["O", 0.9109, 0.0968, 0.4604], ["O", 0.7796, 0.0053, 0.9544], ["O", 0.497, 0.7658, 0.1215], ["O", 0.5379, 0.9824, 0.9594], ["O", 0.8053, 0.7873, 0.4227], ["O", 0.441, 0.217, 0.2527], ["O", 0.7208, 0.4373, 0.637], ["Ge", 0.4288, 0.0813, 0.2909], ["Ge", 0.3446, 0.7088, 0.4337], ["O", 0.6709, 0.7781, 0.5992], ["O", 0.0539, 0.2959, 0.0738], ["O", 0.9141, 0.7759, 0.6285], ["Ge", 0.1818, 0.2953, 0.5487], ["Ge", 0.1247, 0.8084, 0.3335], ["O", 0.2868, 0.0637, 0.2916], ["Ge", 0.5861, 0.4822, 0.6519], ["O", 0.9598, 0.4938, 0.9497], ["O", 0.2056, 0.833, 0.7708], ["O", 0.2222, 0.1839, 0.4673], ["Ge", 0.163, 0.7931, 0.8986], ["Ge", 0.4117, 0.2743, 0.6754], ["O", 0.8922, 0.5881, 0.7488], ["O", 0.326, 0.5986, 0.3438], ["Ge", 0.5424, 0.3134, 0.2545], ["Ge", 0.6651, 0.9269, 0.926], ["Ge", 0.946, 0.2786, 0.6499], ["Ge", 0.5889, 0.8687, 0.674], ["O", 0.9001, 0.3462, 0.5326], ["Ge", 0.8904, 0.4719, 0.8268], ["O", 0.1923, 0.5109, 0.9405], ["O", 0.571, 0.3567, 0.9417], ["Ge", 0.8319, 0.82, 0.2869], ["Ge", 0.8002, 0.8226, 0.5591], ["Ge", 0.183, 0.9425, 0.0923], ["O", 0.4231, 0.5477, 0.998], ["Ge", 0.4353, 0.006, 0.0529], ["O", 0.6821, 0.1464, 0.5167], ["O", 0.2335, 0.8026, 0.4242], ["O", 0.88, 0.5457, 0.2269], ["O", 0.8555, 0.9618, 0.2809], ["O", 0.8268, 0.1582, 0.1205], ["O", 0.716, 0.7652, 0.2243], ["O", 0.7869, 0.9594, 0.5941], ["O", 0.1915, 0.1925, 0.9097], ["O", 0.7557, 0.4553, 0.8657], ["O", 0.0669, 0.6884, 0.8704], ["O", 0.4986, 0.7339, 0.9034], ["O", 0.6761, 0.2614, 0.2573], ["O", 0.091, 0.6638, 0.3257], ["Ge", 0.9538, 0.6388, 0.6312], ["O", 0.6661, 0.9051, 0.7867], ["O", 0.3479, 0.3474, 0.9748], ["In", 0.2217, 0.7041, 0.6707], ["O", 0.4836, 0.9993, 0.1879], ["O", 0.6905, 0.8062, 0.9942], ["O", 0.136, 0.4076, 0.4785], ["O", 0.7604, 0.3868, 0.0912], ["O", 0.0297, 0.8876, 0.4073], ["O", 0.079, 0.237, 0.6288], ["O", 0.0808, 0.476, 0.2381], ["O", 0.3425, 0.6167, 0.7902], ["O", 0.2644, 0.7236, 0.9762], ["O", 0.5365, 0.9873, 0.6193], ["O", 0.1629, 0.8664, 0.21], ["O", 0.5189, 0.3832, 0.3755], ["O", 0.5772, 0.5836, 0.7501], ["Ge", 0.8104, 0.4549, 0.5256], ["Ge", 0.1838, 0.1535, 0.3341], ["O", 0.1649, 0.2805, 0.2712], ["O", 0.1413, 0.079, 0.1033], ["O", 0.3957, 0.1402, 0.0241], ["O", 0.4699, 0.7915, 0.6935], ["Ge", 0.7976, 0.2814, 0.1845], ["O", 0.0604, 0.0903, 0.3038], ["Ge", 0.598, 0.4975, 0.4028], ["Ge", 0.09, 0.173, 0.0082], ["Ge", 0.9636, 0.0078, 0.3634], ["Ge", 0.0691, 0.5812, 0.9658], ["O", 0.5042, 0.3786, 0.702], ["O", 0.8585, 0.1675, 0.669], ["O", 0.5057, 0.0447, 0.403], ["O", 0.6029, 0.589, 0.295], ["Ge", 0.8354, 0.131, 0.9805], ["O", 0.55, 0.5443, 0.5274], ["O", 0.944, 0.7616, 0.224], ["Ge", 0.4756, 0.6775, 0.7767], ["Ge", 0.4658, 0.4126, 0.0187], ["O", 0.4603, 0.196, 0.5677]]}, "structure_after_r2scan": {"lattice_angstrom": [[11.899, 0.138, -0.091], [0.138, 12.429, 0.057], [-0.091, 0.057, 12.467]], "sites_fractional": [["Ge", 0.5554, 0.0783, 0.5355], ["O", 0.3127, 0.3316, 0.6155], ["O", 0.6529, 0.5968, 0.0438], ["O", 0.1033, 0.5945, 0.6413], ["O", 0.397, 0.2172, 0.809], ["O", 0.3135, 0.93, 0.0595], ["Ge", 0.8208, 0.0869, 0.5737], ["Ge", 0.0525, 0.3361, 0.2038], ["O", 0.0371, 0.6468, 0.091], ["In", 0.5468, 0.7585, 0.269], ["O", 0.7437, 0.2359, 0.9145], ["O", 0.7301, 0.4498, 0.4059], ["Ge", 0.3303, 0.2212, 0.9317], ["In", 0.2086, 0.5076, 0.3606], ["O", 0.5077, 0.4155, 0.1564], ["O", 0.9462, 0.3631, 0.7633], ["O", 0.917, 0.3141, 0.2543], ["In", 0.7318, 0.5868, 0.1858], ["O", 0.0986, 0.9064, 0.9765], ["O", 0.461, 0.7888, 0.3999], ["Ge", 0.5889, 0.7206, 0.0127], ["Ge", 0.0059, 0.6072, 0.2212], ["O", 0.9656, 0.136, 0.9351], ["O", 0.8995, 0.5636, 0.5155], ["Ge", 0.7021, 0.3648, 0.9556], ["Ge", 0.2975, 0.6081, 0.9317], ["O", 0.3336, 0.6733, 0.5626], ["O", 0.9016, 0.0967, 0.459], ["O", 0.7735, 0.011, 0.9527], ["O", 0.507, 0.7749, 0.1135], ["O", 0.529, 0.9706, 0.9647], ["O", 0.7844, 0.8081, 0.4318], ["O", 0.4357, 0.2217, 0.2417], ["O", 0.734, 0.4473, 0.6353], ["Ge", 0.4343, 0.0891, 0.2889], ["Ge", 0.3425, 0.7148, 0.43], ["O", 0.7053, 0.7683, 0.6356], ["O", 0.05, 0.2976, 0.0693], ["O", 0.9459, 0.7619, 0.6055], ["Ge", 0.192, 0.2968, 0.5427], ["Ge", 0.1036, 0.8024, 0.3237], ["O", 0.2907, 0.0623, 0.2947], ["Ge", 0.5896, 0.4713, 0.6469], ["O", 0.9475, 0.4999, 0.9412], ["O", 0.1898, 0.8365, 0.7673], ["O", 0.2211, 0.1811, 0.4661], ["Ge", 0.146, 0.8032, 0.8944], ["Ge", 0.4228, 0.2611, 0.679], ["O", 0.8817, 0.5906, 0.74], ["O", 0.3473, 0.5959, 0.3517], ["Ge", 0.5377, 0.3169, 0.2538], ["Ge", 0.6606, 0.9321, 0.9179], ["Ge", 0.9542, 0.2801, 0.652], ["Ge", 0.5988, 0.8597, 0.6733], ["O", 0.9011, 0.3344, 0.5303], ["Ge", 0.8797, 0.4753, 0.8181], ["O", 0.1801, 0.5266, 0.9397], ["O", 0.5566, 0.368, 0.9444], ["Ge", 0.8308, 0.8236, 0.2996], ["Ge", 0.819, 0.823, 0.5672], ["Ge", 0.1722, 0.9451, 0.0928], ["O", 0.4092, 0.5528, 0.0064], ["Ge", 0.4333, 0.0058, 0.0606], ["O", 0.6851, 0.1396, 0.5509], ["O", 0.224, 0.8007, 0.4083], ["O", 0.8809, 0.5456, 0.246], ["O", 0.8524, 0.9623, 0.2785], ["O", 0.8247, 0.1605, 0.1163], ["O", 0.722, 0.7635, 0.2279], ["O", 0.8222, 0.9537, 0.6156], ["O", 0.1891, 0.1908, 0.9111], ["O", 0.7429, 0.4545, 0.8583], ["O", 0.0414, 0.7053, 0.8767], ["O", 0.4976, 0.7199, 0.902], ["O", 0.6765, 0.2662, 0.2557], ["O", 0.1096, 0.6501, 0.3171], ["Ge", 0.9626, 0.6231, 0.6289], ["O", 0.6413, 0.9405, 0.779], ["O", 0.3328, 0.347, 0.994], ["In", 0.2166, 0.7108, 0.6689], ["O", 0.4915, 0.0029, 0.1923], ["O", 0.6972, 0.8054, 0.9687], ["O", 0.1455, 0.4055, 0.4661], ["O", 0.7585, 0.3888, 0.087], ["O", 0.0266, 0.8919, 0.411], ["O", 0.0963, 0.2527, 0.6371], ["O", 0.0925, 0.4711, 0.2267], ["O", 0.3343, 0.6233, 0.791], ["O", 0.2533, 0.7349, 0.9726], ["O", 0.5623, 0.942, 0.5651], ["O", 0.1425, 0.8695, 0.2051], ["O", 0.5105, 0.384, 0.3733], ["O", 0.5608, 0.5589, 0.7508], ["Ge", 0.8167, 0.4499, 0.5192], ["Ge", 0.1833, 0.1517, 0.3344], ["O", 0.1714, 0.2754, 0.2656], ["O", 0.1327, 0.0818, 0.1046], ["O", 0.3983, 0.1398, 0.0277], ["O", 0.4798, 0.7823, 0.6934], ["Ge", 0.797, 0.2826, 0.1791], ["O", 0.0545, 0.0948, 0.3049], ["Ge", 0.5887, 0.4978, 0.4021], ["Ge", 0.0849, 0.1748, 0.0066], ["Ge", 0.9593, 0.0108, 0.3645], ["Ge", 0.0504, 0.5934, 0.9631], ["O", 0.5377, 0.3454, 0.6772], ["O", 0.882, 0.1616, 0.6758], ["O", 0.5231, 0.0805, 0.3989], ["O", 0.5975, 0.5912, 0.2973], ["Ge", 0.8267, 0.1359, 0.9777], ["O", 0.5441, 0.5385, 0.528], ["O", 0.9563, 0.7576, 0.2608], ["Ge", 0.4758, 0.6694, 0.7756], ["Ge", 0.4519, 0.4188, 0.0267], ["O", 0.4526, 0.1429, 0.6095]]}, "run_times": ["r²SCAN and HSE06 on the channel's crystal in our DFT code (8 atoms): 85 s on 16 vCPUs (Intel Xeon).", "melt, quench and vibrations of the glass with PET-MAD, 6 runs (115 atoms): 875 to 4,370 s each on 4 vCPUs (AMD EPYC, Intel Xeon).", "r²SCAN relaxation of the glass in our DFT code, 6 runs (115 atoms): 143 to 921 s each on 16 vCPUs (AMD EPYC, Intel Xeon).", "levels of the glass in our DFT code, once with HSE06 and twice with dielectric-dependent PBE0, 6 runs (115 atoms): 534 to 955 s each on 16 vCPUs (AMD EPYC, Intel Xeon).", "melt and quench of the insulator on the channel with PET-MAD, 10 runs (233 atoms): 832 to 1,341 s each on 16 vCPUs (AMD EPYC, Intel Xeon).", "r²SCAN relaxation of the stack in our DFT code, 10 runs (233 atoms): 201 to 411 s each on 16 vCPUs (AMD EPYC, Intel Xeon)."]}